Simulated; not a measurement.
{"formula": "Hg2SO4", "space_group": "P2/c", "property": "relaxed structure and ground state", "method": {"name": "PBE+D3", "program": "dft", "in_general": "The crystal is relaxed with density functional theory in a plane-wave PAW code, using PBE+D3, with spin. That is PBE, a GGA functional, with the D3(BJ) correction for dispersion forces. DFT starts from a learned potential's guess (PET-MAD or PET-OMat) where that lies near the starting structure, and from the starting structure too where the guess goes far. A few collinear magnetic orders are tried wherever a moment survives, and the relaxation keeps the starting symmetry unless such an order lowers it. All this is at 0 K, for perfectly ordered crystals, without zero-point energy, spin–orbit coupling or a Hubbard U."}, "structure": {"cell": {"a": 6.28, "b": 4.521, "c": 8.607, "beta": 92.6}, "sites": [["Hg", "4g", 0.3107, 0.0706, 0.0322], ["S", "2e", 0, 0.4348, 0.25], ["O", "4g", 0.0039, 0.2329, 0.107], ["O", "4g", 0.1992, 0.3937, 0.762]], "relaxed_in": "PBE+D3", "starting_structure": "a measured one from the Crystallography Open Database", "before_relaxation": {"space_group": "P2/c", "cell": {"a": 6.277, "b": 4.429, "c": 8.36, "beta": 91.7}, "sites": [["Hg", "4g", 0.3068, 0.0529, 0.0203], ["S", "2e", 0, 0.4326, 0.25], ["O", "4g", 0.0038, 0.228, 0.1058], ["O", "4g", 0.1943, 0.3901, 0.7586]]}}, "values": {"volume_Å3_per_atom": 17.44, "density_g_per_cm3": 6.76, "formation_energy_eV_per_atom": -0.969, "band_gap_eV": 2.15, "least_direct_gap_eV": 2.81, "magnetic_order": "none"}, "measured": ["Measured at 295 K: a = 6.277 Å, b = 4.429 Å, c = 8.360 Å and β = 91.70° (Weil, Acta Crystallographica E, 2014; COD 2239823). The relaxed volume is 5.1% larger. In the measured cell, the relaxed fractional coordinates put every atom within 0.13 Å of its measured place."], "notes_on_the_results": {"notes": ["Relaxed Hg₂SO₄: space group P2/c, 14 atoms in the primitive cell, 17.44 Å³ per atom, 6.76 g/cm³", "Neighbours: Hg has 3 O (1 at 2.19, 1 at 2.65 and 1 at 2.81 Å) and 1 Hg at 2.55 Å [HgO₃, with angles of 70, 75 and 83°; 1 more O at 2.99 Å]. S has 4 O (2 at 1.47 and 2 at 1.53 Å). O1 has 1 S at 1.53 Å and 2 Hg at 2.19 and 2.65 Å. O2 has 1 S at 1.47 Å and 1 Hg at 2.81 Å (S–O–Hg 121°).", "The strongest bonds, judged by their lengths, form chains, and the shortest contact between those is Hg–O at 2.65 Å.", "Formation energy: −0.969 eV per atom, from bcc Hg (space group Im-3m; PBE+D3 puts this form 10 meV per atom lower than α-Hg), orthorhombic S₈ (space group Fddd) and O₂ molecules.", "Magnetism: no moments survive from a start with parallel spins.", "Band gap (PBE+D3): 2.15 eV, indirect, from the zone-boundary point k = (0.5, 0.5, 0) to the zone-boundary point k = (0.5, 0, 0). The least direct gap is 2.81 eV, at a point near k = (0.5, 0, −0.08). Here k is in the reciprocal axes of the conventional cell."]}, "run_times": {"this_calculation": ["PBE+D3 single point (14 atoms, 48 k-points, spin-polarised): 7 s on 4 vCPUs (AMD EPYC).", "PBE+D3 relaxation (14 atoms, 48 k-points, 9 steps): 14 s on 4 vCPUs (AMD EPYC).", "PBE+D3 relaxation (14 atoms, 144 k-points, 2 steps): 18 s on 16 vCPUs (AMD EPYC).", "PBE+D3 single point with band energies, 3 runs (14 atoms, 48 k-points): from 5 s (bands at 10 k-points) to 11 s (bands at 94 k-points) on 4 vCPUs (AMD EPYC), summing to 23 s.", "s-dftd3, D3 dispersion energies at several volumes (14 atoms): 1 s on 4 vCPUs (AMD EPYC).", "Together these used 7.8 vCPU-minutes."]}}